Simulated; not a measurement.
{"formula": "La2FeO5", "space_group": "Pnma", "property": "magnetic ground state among collinear orders", "method": {"name": "r²SCAN+U (U = 2.5 eV on Fe)", "program": "dft", "known_error": "On oxides and halides with a U in our tests, it told rightly whether a magnet has a net moment or is an antiferromagnet in 158 of 184, missed measured ordered moments by 0.3 μB on average, and gave an order to 10 of 11 that really have none. Its competing phases and elements may have used one too. Put on one zero, their energies agreed within 0.13 meV per atom in nine of ten, but about one magnetic run in fifty ended in another state."}, "notes": ["The moments are spins alone, and a site's is that within a sphere whose radius is about 0.4 of its atom's shortest bond.", "A label such as O1 counts that element's sites, in the structure's order.", "The polarisation is averaged over about 0.1 eV."], "caution": "Some of these results are doubtful; see the notes after them.", "structure": {"cell": {"a": 10.971, "b": 3.94, "c": 11.225}, "sites": [["La", "4c", 0.0762, 0.25, 0.2113], ["La", "4c", 0.1372, 0.25, 0.5644], ["Fe", "4c", 0.2121, 0.25, 0.8651], ["O", "4c", 0.0549, 0.25, 0.8077], ["O", "4c", 0.2106, 0.25, 0.0251], ["O", "4c", 0.245, 0.25, 0.3694], ["O", "4c", 0.2932, 0.25, 0.7235], ["O", "4c", 0.4817, 0.25, 0.0979]], "relaxed_in": "r²SCAN+U (U = 2.5 eV on Fe)", "starting_structure": "a calculated one from the Alexandria database"}, "values": {"magnetic_order": "ferromagnetic", "kind_of_order_is_decided_in_this_method": false, "net_moment_μB_per_formula_unit": 4.0, "magnetisation_T": 0.38, "site_moments_μB": {"Fe": 3.24, "O1": 0.18, "O2": 0.03}, "spin_polarisation_at_fermi_level_percent": 100, "whole_band_gap_of_the_insulating_spin_eV": 2.6, "list_of_orders": [{"order": "parallel spins", "energy_meV_per_magnetic_atom": 0}, {"order": "spins opposed in none of the Fe–Fe pairs at 3.94 Å, all at 5.89 Å and all at 6.01 Å", "energy_meV_per_magnetic_atom": 0.5}, {"order": "spins opposed in none of the Fe–Fe pairs at 3.94 Å, half at 5.89 Å and half at 6.01 Å", "energy_meV_per_magnetic_atom": 2.6}, {"order": "spins opposed in none of the Fe–Fe pairs at 3.94 Å, none at 5.89 Å and half at 6.01 Å", "energy_meV_per_magnetic_atom": 2.8}, {"order": "spins opposed in all of the Fe–Fe pairs at 3.94 Å, half at 5.89 Å and half at 6.01 Å", "energy_meV_per_magnetic_atom": 41}]}, "ground_state": {"method": "r²SCAN+U", "program": "dft", "energy_above_hull_meV_per_atom": 82}, "notes_on_the_results": {"notes": ["By their coarse meshes of k-points, the list's energies can be several meV off.", "The magnetic order is undecided, since the lowest states are too close to rank with confidence. One of them has opposed spins and no net moment, and the values are for another. The pairs that O bridges at over 140° are Fe–O–Fe at 3.94 Å (153°).", "This is the lowest state found from 11 collinear starts. The list's distances and energies, per Fe, are from rougher runs with fewer k-points, on the structure relaxed from parallel spins. With the full k-points, and relaxed only where that promised a gain, the best other state lies 0.5 meV per Fe higher. The list leaves out further states, from +2.8 up.", "The electrons with a U may settle in several states, and this is the lowest that a search found in this cell.", "The ground state's Fermi level lies about 1.7 eV below a gap of about 0.6 eV, with 4 holes between them for every 32 atoms. It is a half-metal, with its gap in the minority spin.", "The crystal comes out as a metal with its U, which suits insulators: a U favours moments, and an order of charges or orbitals that would open a gap can be missed."]}}